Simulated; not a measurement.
{"material": "amorphous Zr₀.₆Y₀.₄O₁.₈ on 4H-SiC", "family": "amorphous insulators on GaN and silicon carbide", "design": {"channel": "4H-SiC", "host": "Zr", "guest": "Y", "share": 0.4, "nitrogen": 0}, "what": "one periodic stack of partly crystallised Zr₀.₆Y₀.₄O₁.₈ and 4H-SiC(0001), with two interfaces", "formula": "Y14Zr21C120H24O75Si120", "method": "Quenched from the melt with the learned potential PET-MAD, and partly relaxed in r²SCAN with the channel's inner planes held. The barriers use this stack's line-up, HSE06 edges for the channel, and dielectric-dependent PBE0 edges for the vibrating glass. The channel is two mirrored halves, whose backs are capped with hydrogen and face each other across a gap.", "check_against_measurements": {"summary": "Barriers for holes were compared with 18 photoemission values from three groups, mostly of simple oxides on GaN. A change of insulator within one group's values was 0.63 eV off, against 1.03 eV for predicting no change, but among the metal oxides alone it was hardly better than predicting no change. Barriers for electrons failed the same check (1.6 eV off, no better than no change), and oxynitrides, the interface's own dipole and the other properties are unchecked.", "properties": {"barrier for holes": {"bar": "missed, with an error in a change of 0.63 eV, where 0.5 was allowed and predicting no change gives 1.03", "least_change_taken_as_resolved": "0.65 eV"}}, "failed": {"barrier for electrons": "an error in a change of 1.63 eV, against a bar of 0.50 and 1.60 for predicting no change"}}, "known_limit": "Against 12 measured cases on GaN and SiC, ten of this method's conduction edges were within about 0.8 eV, as often high as low. MgO's was about 3 eV too low, and that of an oxide of Al and Ti 1.5 eV too high. So a change in the barrier for electrons between insulators was no better than predicting none.", "caveats": ["By our own rule, a cell is partly crystallised if its cations' strongest Bragg peak is over half a perfect crystal's. Glassy ones have 0.15 to 0.4 of it, and some lie between.", "The hybrid's gaps of these glasses can miss those of real films by about 2 eV either way. Silica's is 9.9 eV against a measured 8.9 (Afanas'ev and Stesmans, 2000), and MgO's barriers on GaN are 2.3 eV for holes and 0.1 for electrons, against a measured 1.2 and 2.8 (Supardan and colleagues, 2019)."], "quench_ps": 13.8, "partly_crystallised": true, "strongest_bragg_peak_of_the_cations": 0.572, "barriers_ev": {"electrons": 0.85, "holes": 1.705}, "r2scan_gap_at_one_k_point_ev": 1.989, "largest_force_left_ev_angstrom": 0.046, "structure_from_learned_potential": {"lattice_angstrom": [[9.228, 5.328, 0.0], [-9.228, 5.328, 0.0], [0.0, 0.0, 44.631]], "sites_fractional": [["Si", 0.0026, 0.5012, 0.6061], ["Si", 0.17, 0.838, 0.6153], ["Si", 0.0013, 0.0057, 0.6141], ["Si", 0.1736, 0.3356, 0.616], ["Si", 0.3405, 0.6699, 0.6161], ["Si", 0.3387, 0.168, 0.6155], ["Si", 0.5033, 0.5025, 0.6146], ["Si", 0.6727, 0.8401, 0.6141], ["Si", 0.503, 0.0005, 0.6132], ["Si", 0.6702, 0.3354, 0.6153], ["Si", 0.8407, 0.6758, 0.6159], ["Si", 0.8337, 0.1674, 0.6135], ["C", 0.1714, 0.67, 0.6015], ["C", 0.3353, 0.0007, 0.6002], ["C", 0.1713, 0.1692, 0.6007], ["C", 0.3367, 0.5032, 0.6006], ["C", 0.503, 0.834, 0.5999], ["C", 0.5043, 0.3361, 0.6007], ["C", 0.6713, 0.6702, 0.601], ["C", 0.836, 0.0037, 0.5991], ["C", 0.6693, 0.1704, 0.5997], ["C", 0.8357, 0.5042, 0.6009], ["C", 0.0046, 0.8384, 0.6004], ["C", 0.004, 0.3344, 0.6006], ["Si", 0.1684, 0.6681, 0.5574], ["Si", 0.3331, 0.0004, 0.5579], ["Si", 0.168, 0.1671, 0.5582], ["Si", 0.3344, 0.5006, 0.5582], ["Si", 0.5006, 0.833, 0.5578], ["Si", 0.5002, 0.3334, 0.5581], ["Si", 0.6674, 0.6675, 0.5582], ["Si", 0.8333, 0.0001, 0.5573], ["Si", 0.6665, 0.167, 0.5576], ["Si", 0.8326, 0.5006, 0.5573], ["Si", 0.0008, 0.8348, 0.558], ["Si", 0.0008, 0.3328, 0.5571], ["C", 0.1667, 0.5, 0.5436], ["C", 0.3333, 0.8333, 0.5436], ["C", 0.1667, 1.0, 0.5436], ["C", 0.3333, 0.3333, 0.5436], ["C", 0.5, 0.6667, 0.5436], ["C", 0.5, 0.1667, 0.5436], ["C", 0.6667, 0.5, 0.5436], ["C", 0.8333, 0.8333, 0.5436], ["C", 0.6667, 1.0, 0.5436], ["C", 0.8333, 0.3333, 0.5436], ["C", 0.0, 0.6667, 0.5436], ["C", 0.0, 0.1667, 0.5436], ["Si", 0.1667, 0.5, 0.5012], ["Si", 0.3333, 0.8333, 0.5012], ["Si", 0.1667, 1.0, 0.5012], ["Si", 0.3333, 0.3333, 0.5012], ["Si", 0.5, 0.6667, 0.5012], ["Si", 0.5, 0.1667, 0.5012], ["Si", 0.6667, 0.5, 0.5012], ["Si", 0.8333, 0.8333, 0.5012], ["Si", 0.6667, 1.0, 0.5012], ["Si", 0.8333, 0.3333, 0.5012], ["Si", 0.0, 0.6667, 0.5012], ["Si", 0.0, 0.1667, 0.5012], ["C", 0.1667, 0.6667, 0.4871], ["C", 0.3333, 0.0, 0.4871], ["C", 0.1667, 0.1667, 0.4871], ["C", 0.3333, 0.5, 0.4871], ["C", 0.5, 0.8333, 0.4871], ["C", 0.5, 0.3333, 0.4871], ["C", 0.6667, 0.6667, 0.4871], ["C", 0.8333, 0.0, 0.4871], ["C", 0.6667, 0.1667, 0.4871], ["C", 0.8333, 0.5, 0.4871], ["C", 0.0, 0.8333, 0.4871], ["C", 0.0, 0.3333, 0.4871], ["Si", 0.1667, 0.6667, 0.4448], ["Si", 0.3333, 0.0, 0.4448], ["Si", 0.1667, 0.1667, 0.4448], ["Si", 0.3333, 0.5, 0.4448], ["Si", 0.5, 0.8333, 0.4448], ["Si", 0.5, 0.3333, 0.4448], ["Si", 0.6667, 0.6667, 0.4448], ["Si", 0.8333, 0.0, 0.4448], ["Si", 0.6667, 0.1667, 0.4448], ["Si", 0.8333, 0.5, 0.4448], ["Si", 0.0, 0.8333, 0.4448], ["Si", 0.0, 0.3333, 0.4448], ["C", 1.0, 0.5, 0.4308], ["C", 0.1667, 0.8333, 0.4308], ["C", 0.0, 0.0, 0.4308], ["C", 0.1667, 0.3333, 0.4308], ["C", 0.3333, 0.6667, 0.4308], ["C", 0.3333, 0.1667, 0.4308], ["C", 0.5, 0.5, 0.4308], ["C", 0.6667, 0.8333, 0.4308], ["C", 0.5, 1.0, 0.4308], ["C", 0.6667, 0.3333, 0.4308], ["C", 0.8333, 0.6667, 0.4308], ["C", 0.8333, 0.1667, 0.4308], ["Si", 1.0, 0.5, 0.3884], ["Si", 0.1667, 0.8333, 0.3884], ["Si", 0.0, 0.0, 0.3884], ["Si", 0.1667, 0.3333, 0.3884], ["Si", 0.3333, 0.6667, 0.3884], ["Si", 0.3333, 0.1667, 0.3884], ["Si", 0.5, 0.5, 0.3884], ["Si", 0.6667, 0.8333, 0.3884], ["Si", 0.5, 1.0, 0.3884], ["Si", 0.6667, 0.3333, 0.3884], ["Si", 0.8333, 0.6667, 0.3884], ["Si", 0.8333, 0.1667, 0.3884], ["C", 0.1667, 0.6667, 0.3742], ["C", 0.3333, 0.0, 0.3742], ["C", 0.1667, 0.1667, 0.3742], ["C", 0.3333, 0.5, 0.3742], ["C", 0.5, 0.8333, 0.3742], ["C", 0.5, 0.3333, 0.3742], ["C", 0.6667, 0.6667, 0.3742], ["C", 0.8333, 0.0, 0.3742], ["C", 0.6667, 0.1667, 0.3742], ["C", 0.8333, 0.5, 0.3742], ["C", 0.0, 0.8333, 0.3742], ["C", 0.0, 0.3333, 0.3742], ["H", 0.1667, 0.6667, 0.3502], ["H", 0.3333, 0.0, 0.3502], ["H", 0.1667, 0.1667, 0.3502], ["H", 0.3333, 0.5, 0.3502], ["H", 0.5, 0.8333, 0.3502], ["H", 0.5, 0.3333, 0.3502], ["H", 0.6667, 0.6667, 0.3502], ["H", 0.8333, 0.0, 0.3502], ["H", 0.6667, 0.1667, 0.3502], ["H", 0.8333, 0.5, 0.3502], ["H", 0.0, 0.8333, 0.3502], ["H", 0.0, 0.3333, 0.3502], ["Si", 0.0007, 0.5009, 0.9982], ["Si", 0.1653, 0.8329, 0.0006], ["Si", 0.9989, 0.0016, 0.0011], ["Si", 0.1699, 0.3363, 0.9998], ["Si", 0.3328, 0.6702, 0.9983], ["Si", 0.3329, 0.1677, 0.0001], ["Si", 0.502, 0.5072, 1.0], ["Si", 0.6657, 0.8383, 0.0025], ["Si", 0.498, 0.0012, 0.9991], ["Si", 0.6639, 0.3338, 0.9996], ["Si", 0.8317, 0.6686, 0.9986], ["Si", 0.8342, 0.1678, 0.9996], ["C", 0.1657, 0.6661, 0.0134], ["C", 0.3325, 0.0013, 0.014], ["C", 0.1669, 0.1687, 0.0141], ["C", 0.3341, 0.5044, 0.0135], ["C", 0.4963, 0.8348, 0.014], ["C", 0.4989, 0.3366, 0.0136], ["C", 0.6683, 0.6701, 0.0144], ["C", 0.8344, 0.0034, 0.015], ["C", 0.6662, 0.1675, 0.0132], ["C", 0.8336, 0.5017, 0.0123], ["C", 0.9981, 0.8335, 0.0138], ["C", 0.0015, 0.3356, 0.0131], ["Si", 0.1666, 0.6662, 0.056], ["Si", 0.3334, 0.0002, 0.0563], ["Si", 0.1668, 0.1672, 0.0565], ["Si", 0.3334, 0.5011, 0.0561], ["Si", 0.4985, 0.8333, 0.0564], ["Si", 0.4997, 0.3339, 0.0562], ["Si", 0.6672, 0.6669, 0.0566], ["Si", 0.8338, 0.0009, 0.0569], ["Si", 0.6665, 0.1666, 0.056], ["Si", 0.8337, 0.5005, 0.0557], ["Si", 0.9993, 0.833, 0.0563], ["Si", 0.0003, 0.334, 0.056], ["C", 0.1667, 0.5, 0.0704], ["C", 0.3333, 0.8333, 0.0704], ["C", 0.1667, 1.0, 0.0704], ["C", 0.3333, 0.3333, 0.0704], ["C", 0.5, 0.6667, 0.0704], ["C", 0.5, 0.1667, 0.0704], ["C", 0.6667, 0.5, 0.0704], ["C", 0.8333, 0.8333, 0.0704], ["C", 0.6667, 1.0, 0.0704], ["C", 0.8333, 0.3333, 0.0704], ["C", 0.0, 0.6667, 0.0704], ["C", 0.0, 0.1667, 0.0704], ["Si", 0.1667, 0.5, 0.1128], ["Si", 0.3333, 0.8333, 0.1128], ["Si", 0.1667, 1.0, 0.1128], ["Si", 0.3333, 0.3333, 0.1128], ["Si", 0.5, 0.6667, 0.1128], ["Si", 0.5, 0.1667, 0.1128], ["Si", 0.6667, 0.5, 0.1128], ["Si", 0.8333, 0.8333, 0.1128], ["Si", 0.6667, 1.0, 0.1128], ["Si", 0.8333, 0.3333, 0.1128], ["Si", 0.0, 0.6667, 0.1128], ["Si", 0.0, 0.1667, 0.1128], ["C", 0.1667, 0.6667, 0.127], ["C", 0.3333, 0.0, 0.127], ["C", 0.1667, 0.1667, 0.127], ["C", 0.3333, 0.5, 0.127], ["C", 0.5, 0.8333, 0.127], ["C", 0.5, 0.3333, 0.127], ["C", 0.6667, 0.6667, 0.127], ["C", 0.8333, 0.0, 0.127], ["C", 0.6667, 0.1667, 0.127], ["C", 0.8333, 0.5, 0.127], ["C", 0.0, 0.8333, 0.127], ["C", 0.0, 0.3333, 0.127], ["Si", 0.1667, 0.6667, 0.1693], ["Si", 0.3333, 0.0, 0.1693], ["Si", 0.1667, 0.1667, 0.1693], ["Si", 0.3333, 0.5, 0.1693], ["Si", 0.5, 0.8333, 0.1693], ["Si", 0.5, 0.3333, 0.1693], ["Si", 0.6667, 0.6667, 0.1693], ["Si", 0.8333, 0.0, 0.1693], ["Si", 0.6667, 0.1667, 0.1693], ["Si", 0.8333, 0.5, 0.1693], ["Si", 0.0, 0.8333, 0.1693], ["Si", 0.0, 0.3333, 0.1693], ["C", 1.0, 0.5, 0.1832], ["C", 0.1667, 0.8333, 0.1832], ["C", 0.0, 0.0, 0.1832], ["C", 0.1667, 0.3333, 0.1832], ["C", 0.3333, 0.6667, 0.1832], ["C", 0.3333, 0.1667, 0.1832], ["C", 0.5, 0.5, 0.1832], ["C", 0.6667, 0.8333, 0.1832], ["C", 0.5, 1.0, 0.1832], ["C", 0.6667, 0.3333, 0.1832], ["C", 0.8333, 0.6667, 0.1832], ["C", 0.8333, 0.1667, 0.1832], ["Si", 1.0, 0.5, 0.2257], ["Si", 0.1667, 0.8333, 0.2257], ["Si", 0.0, 0.0, 0.2257], ["Si", 0.1667, 0.3333, 0.2257], ["Si", 0.3333, 0.6667, 0.2257], ["Si", 0.3333, 0.1667, 0.2257], ["Si", 0.5, 0.5, 0.2257], ["Si", 0.6667, 0.8333, 0.2257], ["Si", 0.5, 1.0, 0.2257], ["Si", 0.6667, 0.3333, 0.2257], ["Si", 0.8333, 0.6667, 0.2257], ["Si", 0.8333, 0.1667, 0.2257], ["C", 0.1667, 0.6667, 0.2398], ["C", 0.3333, 0.0, 0.2398], ["C", 0.1667, 0.1667, 0.2398], ["C", 0.3333, 0.5, 0.2398], ["C", 0.5, 0.8333, 0.2398], ["C", 0.5, 0.3333, 0.2398], ["C", 0.6667, 0.6667, 0.2398], ["C", 0.8333, 0.0, 0.2398], ["C", 0.6667, 0.1667, 0.2398], ["C", 0.8333, 0.5, 0.2398], ["C", 0.0, 0.8333, 0.2398], ["C", 0.0, 0.3333, 0.2398], ["H", 0.1667, 0.6667, 0.2638], ["H", 0.3333, 0.0, 0.2638], ["H", 0.1667, 0.1667, 0.2638], ["H", 0.3333, 0.5, 0.2638], ["H", 0.5, 0.8333, 0.2638], ["H", 0.5, 0.3333, 0.2638], ["H", 0.6667, 0.6667, 0.2638], ["H", 0.8333, 0.0, 0.2638], ["H", 0.6667, 0.1667, 0.2638], ["H", 0.8333, 0.5, 0.2638], ["H", 0.0, 0.8333, 0.2638], ["H", 0.0, 0.3333, 0.2638], ["Y", 0.3233, 0.2635, 0.8088], ["O", 0.8558, 0.6845, 0.652], ["O", 0.2111, 0.6996, 0.8114], ["O", 0.1674, 0.8326, 0.6522], ["O", 0.7209, 0.3858, 0.8259], ["Y", 0.1745, 0.6679, 0.6895], ["Zr", 0.4937, 0.5968, 0.8762], ["O", 0.0096, 0.5017, 0.9607], ["O", 0.361, 0.5456, 0.7041], ["O", 0.3346, 0.9894, 0.9131], ["O", 0.1736, 0.6492, 0.9067], ["O", 0.5155, 0.0453, 0.7678], ["Zr", 0.3595, 0.0613, 0.8655], ["O", 0.371, 0.6218, 0.8458], ["O", 0.4876, 0.2561, 0.8991], ["O", 0.2892, 0.7159, 0.7335], ["Zr", 0.07, 0.1103, 0.7388], ["O", 0.5178, 0.7437, 0.7628], ["O", 0.0073, 0.3028, 0.9105], ["O", 0.3788, 0.0653, 0.8188], ["O", 0.2588, 0.3126, 0.7377], ["O", 0.507, 0.2971, 0.7043], ["O", 0.6788, 0.341, 0.652], ["O", 0.3261, 0.6726, 0.9606], ["O", 0.9096, 0.0764, 0.8609], ["Zr", 0.056, 0.905, 0.6813], ["O", 0.9668, 0.9098, 0.8207], ["O", 0.2978, 0.452, 0.9011], ["O", 0.0917, 0.2469, 0.8146], ["O", 0.668, 0.7733, 0.8543], ["O", 0.071, 0.469, 0.848], ["Y", 0.9287, 0.5982, 0.9216], ["Zr", 0.031, 0.4834, 0.8034], ["Zr", 0.8138, 0.0512, 0.6858], ["O", 0.3711, 0.4769, 0.789], ["Y", 0.1398, 0.8661, 0.8044], ["O", 0.6241, 0.8729, 0.7087], ["Zr", 0.9361, 0.1043, 0.9307], ["O", 0.7063, 0.1555, 0.7041], ["O", 0.4126, 0.8657, 0.8746], ["Y", 0.9126, 0.8407, 0.8683], ["O", 0.5078, 0.0046, 0.6493], ["Y", 0.7913, 0.5304, 0.6907], ["O", 0.5861, 0.1555, 0.8571], ["O", 0.327, 0.1639, 0.9631], ["Y", 0.5402, 0.6698, 0.8084], ["O", 0.7713, 0.3695, 0.9057], ["O", 0.8423, 0.163, 0.9631], ["Y", 0.7379, 0.7895, 0.7425], ["Y", 0.8918, 0.3361, 0.7331], ["Y", 0.6623, 0.9779, 0.8681], ["O", 0.1835, 0.3454, 0.9626], ["Zr", 0.226, 0.6913, 0.8567], ["O", 0.6513, 0.3268, 0.9631], ["Zr", 0.5391, 0.1552, 0.6796], ["O", 0.264, 0.1833, 0.8557], ["O", 0.9765, 0.2011, 0.7129], ["O", 0.1965, 0.0709, 0.7728], ["O", 0.8483, 0.6086, 0.8735], ["Y", 0.3178, 0.3197, 0.6853], ["O", 0.4046, 0.9974, 0.7105], ["Zr", 0.537, 0.6793, 0.6793], ["O", 0.1793, 0.3334, 0.6516], ["Zr", 0.679, 0.7207, 0.9361], ["O", 0.3539, 0.1698, 0.652], ["Zr", 0.4814, 0.8953, 0.7373], ["O", 0.0127, 0.8247, 0.9108], ["O", 0.8225, 0.6691, 0.9611], ["O", 0.1659, 0.8585, 0.8542], ["O", 0.4913, 0.9996, 0.9623], ["O", 0.7073, 0.6534, 0.7825], ["Zr", 0.3095, 0.5267, 0.7497], ["O", 0.3472, 0.6782, 0.6528], ["O", 0.8273, 0.3137, 0.7845], ["O", 0.1595, 0.8306, 0.9641], ["O", 0.6987, 0.0312, 0.8177], ["O", 0.9735, 0.4764, 0.6937], ["O", 0.1379, 0.1412, 0.9142], ["O", 0.0139, 0.7377, 0.7051], ["Zr", 0.609, 0.1667, 0.8088], ["O", 0.5295, 0.3007, 0.7826], ["Zr", 0.9099, 0.0587, 0.8122], ["O", 0.9881, 0.0046, 0.6506], ["Zr", 0.1616, 0.979, 0.9352], ["O", 0.627, 0.0331, 0.9135], ["O", 0.003, 0.0061, 0.964], ["Zr", 0.1603, 0.4826, 0.932], ["O", 0.6109, 0.5451, 0.9071], ["O", 0.8369, 0.1655, 0.6494], ["O", 0.1036, 0.4551, 0.7625], ["O", 0.5225, 0.4649, 0.8466], ["Y", 0.1163, 0.2821, 0.867], ["Zr", 0.7428, 0.4856, 0.7816], ["O", 0.5097, 0.5241, 0.9632], ["Zr", 0.6098, 0.2032, 0.9267], ["O", 0.956, 0.6192, 0.7945], ["Y", 0.3847, 0.3451, 0.9306], ["O", 0.6786, 0.8507, 0.6511], ["O", 0.8892, 0.0086, 0.7669], ["O", 0.5016, 0.5076, 0.6517], ["O", 0.5168, 0.7382, 0.9119], ["O", 0.9101, 0.9365, 0.7093], ["O", 0.6641, 0.6382, 0.7052], ["Y", 0.4012, 0.1593, 0.7438], ["O", 0.8125, 0.9058, 0.9112], ["Zr", 0.6723, 0.4138, 0.868], ["Zr", 0.4158, 0.8513, 0.9253], ["O", 0.7772, 0.4632, 0.7391], ["O", 0.6638, 0.8455, 0.9664], ["O", 0.1933, 0.0797, 0.7071]]}, "structure_after_r2scan": {"lattice_angstrom": [[9.228, 5.328, 0.0], [-9.228, 5.328, 0.0], [0.0, 0.0, 44.631]], "sites_fractional": [["Si", 0.0001, 0.4988, 0.607], ["Si", 0.1672, 0.8357, 0.6152], ["Si", 0.9992, 0.0036, 0.6138], ["Si", 0.1708, 0.3337, 0.6156], ["Si", 0.3376, 0.6674, 0.6157], ["Si", 0.336, 0.1658, 0.615], ["Si", 0.5004, 0.4997, 0.6145], ["Si", 0.6698, 0.8372, 0.6142], ["Si", 0.5009, 0.9982, 0.6131], ["Si", 0.6667, 0.3321, 0.6153], ["Si", 0.8378, 0.6733, 0.6158], ["Si", 0.8314, 0.1649, 0.6136], ["C", 0.1688, 0.6678, 0.6014], ["C", 0.3334, 0.9986, 0.6001], ["C", 0.1691, 0.1674, 0.6004], ["C", 0.3346, 0.5012, 0.6004], ["C", 0.501, 0.8322, 0.5999], ["C", 0.5019, 0.3341, 0.6006], ["C", 0.6688, 0.6679, 0.601], ["C", 0.8336, 0.0012, 0.5991], ["C", 0.6673, 0.1681, 0.5997], ["C", 0.8334, 0.5017, 0.6011], ["C", 0.0022, 0.8362, 0.6003], ["C", 0.0014, 0.3325, 0.6004], ["Si", 0.1677, 0.6674, 0.5574], ["Si", 0.3327, 1.0, 0.558], ["Si", 0.1677, 0.1668, 0.5582], ["Si", 0.3341, 0.5002, 0.5582], ["Si", 0.5004, 0.8326, 0.5578], ["Si", 0.4999, 0.333, 0.5582], ["Si", 0.6671, 0.6672, 0.5583], ["Si", 0.8327, 0.9996, 0.5575], ["Si", 0.6662, 0.1666, 0.5577], ["Si", 0.8324, 0.5001, 0.5574], ["Si", 0.0005, 0.8345, 0.5581], ["Si", 0.0003, 0.3325, 0.5572], ["C", 0.1667, 0.5, 0.5436], ["C", 0.3333, 0.8333, 0.5436], ["C", 0.1667, 1.0, 0.5436], ["C", 0.3333, 0.3333, 0.5436], ["C", 0.5, 0.6667, 0.5436], ["C", 0.5, 0.1667, 0.5436], ["C", 0.6667, 0.5, 0.5436], ["C", 0.8333, 0.8333, 0.5436], ["C", 0.6667, 1.0, 0.5436], ["C", 0.8333, 0.3333, 0.5436], ["C", 0.0, 0.6667, 0.5436], ["C", 0.0, 0.1667, 0.5436], ["Si", 0.1667, 0.5, 0.5012], ["Si", 0.3333, 0.8333, 0.5012], ["Si", 0.1667, 1.0, 0.5012], ["Si", 0.3333, 0.3333, 0.5012], ["Si", 0.5, 0.6667, 0.5012], ["Si", 0.5, 0.1667, 0.5012], ["Si", 0.6667, 0.5, 0.5012], ["Si", 0.8333, 0.8333, 0.5012], ["Si", 0.6667, 1.0, 0.5012], ["Si", 0.8333, 0.3333, 0.5012], ["Si", 0.0, 0.6667, 0.5012], ["Si", 0.0, 0.1667, 0.5012], ["C", 0.1667, 0.6667, 0.4871], ["C", 0.3333, 0.0, 0.4871], ["C", 0.1667, 0.1667, 0.4871], ["C", 0.3333, 0.5, 0.4871], ["C", 0.5, 0.8333, 0.4871], ["C", 0.5, 0.3333, 0.4871], ["C", 0.6667, 0.6667, 0.4871], ["C", 0.8333, 0.0, 0.4871], ["C", 0.6667, 0.1667, 0.4871], ["C", 0.8333, 0.5, 0.4871], ["C", 0.0, 0.8333, 0.4871], ["C", 0.0, 0.3333, 0.4871], ["Si", 0.1667, 0.6667, 0.4448], ["Si", 0.3333, 0.0, 0.4448], ["Si", 0.1667, 0.1667, 0.4448], ["Si", 0.3333, 0.5, 0.4448], ["Si", 0.5, 0.8333, 0.4448], ["Si", 0.5, 0.3333, 0.4448], ["Si", 0.6667, 0.6667, 0.4448], ["Si", 0.8333, 0.0, 0.4448], ["Si", 0.6667, 0.1667, 0.4448], ["Si", 0.8333, 0.5, 0.4448], ["Si", 0.0, 0.8333, 0.4448], ["Si", 0.0, 0.3333, 0.4448], ["C", 1.0, 0.5, 0.4308], ["C", 0.1667, 0.8333, 0.4308], ["C", 0.0, 0.0, 0.4308], ["C", 0.1667, 0.3333, 0.4308], ["C", 0.3333, 0.6667, 0.4308], ["C", 0.3333, 0.1667, 0.4308], ["C", 0.5, 0.5, 0.4308], ["C", 0.6667, 0.8333, 0.4308], ["C", 0.5, 1.0, 0.4308], ["C", 0.6667, 0.3333, 0.4308], ["C", 0.8333, 0.6667, 0.4308], ["C", 0.8333, 0.1667, 0.4308], ["Si", 1.0, 0.5, 0.3884], ["Si", 0.1667, 0.8333, 0.3884], ["Si", 0.0, 0.0, 0.3884], ["Si", 0.1667, 0.3333, 0.3884], ["Si", 0.3333, 0.6667, 0.3884], ["Si", 0.3333, 0.1667, 0.3884], ["Si", 0.5, 0.5, 0.3884], ["Si", 0.6667, 0.8333, 0.3884], ["Si", 0.5, 1.0, 0.3884], ["Si", 0.6667, 0.3333, 0.3884], ["Si", 0.8333, 0.6667, 0.3884], ["Si", 0.8333, 0.1667, 0.3884], ["C", 0.1667, 0.6667, 0.3742], ["C", 0.3333, 0.0, 0.3742], ["C", 0.1667, 0.1667, 0.3742], ["C", 0.3333, 0.5, 0.3742], ["C", 0.5, 0.8333, 0.3742], ["C", 0.5, 0.3333, 0.3742], ["C", 0.6667, 0.6667, 0.3742], ["C", 0.8333, 0.0, 0.3742], ["C", 0.6667, 0.1667, 0.3742], ["C", 0.8333, 0.5, 0.3742], ["C", 0.0, 0.8333, 0.3742], ["C", 0.0, 0.3333, 0.3742], ["H", 0.1667, 0.6667, 0.3502], ["H", 0.3333, 0.0, 0.3502], ["H", 0.1667, 0.1667, 0.3502], ["H", 0.3333, 0.5, 0.3502], ["H", 0.5, 0.8333, 0.3502], ["H", 0.5, 0.3333, 0.3502], ["H", 0.6667, 0.6667, 0.3502], ["H", 0.8333, 0.0, 0.3502], ["H", 0.6667, 0.1667, 0.3502], ["H", 0.8333, 0.5, 0.3502], ["H", 0.0, 0.8333, 0.3502], ["H", 0.0, 0.3333, 0.3502], ["Si", 0.9972, 0.4976, 0.9989], ["Si", 0.1647, 0.8305, 0.0007], ["Si", 0.9977, 0.998, 0.0009], ["Si", 0.1679, 0.3331, 0.0], ["Si", 0.3293, 0.666, 0.9986], ["Si", 0.3318, 0.1644, 0.9995], ["Si", 0.5, 0.5026, 0.0003], ["Si", 0.6659, 0.8354, 0.0022], ["Si", 0.4973, 0.9985, 0.9995], ["Si", 0.6623, 0.3295, 0.9991], ["Si", 0.8303, 0.6642, 0.9989], ["Si", 0.8333, 0.1643, 0.9999], ["C", 0.1635, 0.6636, 0.0138], ["C", 0.3319, 0.9991, 0.014], ["C", 0.1659, 0.1657, 0.0138], ["C", 0.3325, 0.5012, 0.0136], ["C", 0.4958, 0.8317, 0.0138], ["C", 0.4978, 0.3329, 0.0134], ["C", 0.6668, 0.6669, 0.0144], ["C", 0.8337, 0.0003, 0.0151], ["C", 0.6656, 0.1649, 0.0133], ["C", 0.8307, 0.4975, 0.0127], ["C", 0.9972, 0.8305, 0.0138], ["C", 0.0001, 0.333, 0.0133], ["Si", 0.1661, 0.6657, 0.0561], ["Si", 0.3333, 0.0001, 0.0563], ["Si", 0.1667, 0.1666, 0.0563], ["Si", 0.3331, 0.5006, 0.0561], ["Si", 0.4984, 0.8327, 0.0562], ["Si", 0.4994, 0.333, 0.056], ["Si", 0.667, 0.6664, 0.0565], ["Si", 0.8337, 0.0003, 0.0568], ["Si", 0.6664, 0.1662, 0.0559], ["Si", 0.8329, 0.4995, 0.0557], ["Si", 0.999, 0.8324, 0.0562], ["Si", 0.0001, 0.3335, 0.056], ["C", 0.1667, 0.5, 0.0704], ["C", 0.3333, 0.8333, 0.0704], ["C", 0.1667, 1.0, 0.0704], ["C", 0.3333, 0.3333, 0.0704], ["C", 0.5, 0.6667, 0.0704], ["C", 0.5, 0.1667, 0.0704], ["C", 0.6667, 0.5, 0.0704], ["C", 0.8333, 0.8333, 0.0704], ["C", 0.6667, 1.0, 0.0704], ["C", 0.8333, 0.3333, 0.0704], ["C", 0.0, 0.6667, 0.0704], ["C", 0.0, 0.1667, 0.0704], ["Si", 0.1667, 0.5, 0.1128], ["Si", 0.3333, 0.8333, 0.1128], ["Si", 0.1667, 1.0, 0.1128], ["Si", 0.3333, 0.3333, 0.1128], ["Si", 0.5, 0.6667, 0.1128], ["Si", 0.5, 0.1667, 0.1128], ["Si", 0.6667, 0.5, 0.1128], ["Si", 0.8333, 0.8333, 0.1128], ["Si", 0.6667, 1.0, 0.1128], ["Si", 0.8333, 0.3333, 0.1128], ["Si", 0.0, 0.6667, 0.1128], ["Si", 0.0, 0.1667, 0.1128], ["C", 0.1667, 0.6667, 0.127], ["C", 0.3333, 0.0, 0.127], ["C", 0.1667, 0.1667, 0.127], ["C", 0.3333, 0.5, 0.127], ["C", 0.5, 0.8333, 0.127], ["C", 0.5, 0.3333, 0.127], ["C", 0.6667, 0.6667, 0.127], ["C", 0.8333, 0.0, 0.127], ["C", 0.6667, 0.1667, 0.127], ["C", 0.8333, 0.5, 0.127], ["C", 0.0, 0.8333, 0.127], ["C", 0.0, 0.3333, 0.127], ["Si", 0.1667, 0.6667, 0.1693], ["Si", 0.3333, 0.0, 0.1693], ["Si", 0.1667, 0.1667, 0.1693], ["Si", 0.3333, 0.5, 0.1693], ["Si", 0.5, 0.8333, 0.1693], ["Si", 0.5, 0.3333, 0.1693], ["Si", 0.6667, 0.6667, 0.1693], ["Si", 0.8333, 0.0, 0.1693], ["Si", 0.6667, 0.1667, 0.1693], ["Si", 0.8333, 0.5, 0.1693], ["Si", 0.0, 0.8333, 0.1693], ["Si", 0.0, 0.3333, 0.1693], ["C", 1.0, 0.5, 0.1832], ["C", 0.1667, 0.8333, 0.1832], ["C", 0.0, 0.0, 0.1832], ["C", 0.1667, 0.3333, 0.1832], ["C", 0.3333, 0.6667, 0.1832], ["C", 0.3333, 0.1667, 0.1832], ["C", 0.5, 0.5, 0.1832], ["C", 0.6667, 0.8333, 0.1832], ["C", 0.5, 1.0, 0.1832], ["C", 0.6667, 0.3333, 0.1832], ["C", 0.8333, 0.6667, 0.1832], ["C", 0.8333, 0.1667, 0.1832], ["Si", 1.0, 0.5, 0.2257], ["Si", 0.1667, 0.8333, 0.2257], ["Si", 0.0, 0.0, 0.2257], ["Si", 0.1667, 0.3333, 0.2257], ["Si", 0.3333, 0.6667, 0.2257], ["Si", 0.3333, 0.1667, 0.2257], ["Si", 0.5, 0.5, 0.2257], ["Si", 0.6667, 0.8333, 0.2257], ["Si", 0.5, 1.0, 0.2257], ["Si", 0.6667, 0.3333, 0.2257], ["Si", 0.8333, 0.6667, 0.2257], ["Si", 0.8333, 0.1667, 0.2257], ["C", 0.1667, 0.6667, 0.2398], ["C", 0.3333, 0.0, 0.2398], ["C", 0.1667, 0.1667, 0.2398], ["C", 0.3333, 0.5, 0.2398], ["C", 0.5, 0.8333, 0.2398], ["C", 0.5, 0.3333, 0.2398], ["C", 0.6667, 0.6667, 0.2398], ["C", 0.8333, 0.0, 0.2398], ["C", 0.6667, 0.1667, 0.2398], ["C", 0.8333, 0.5, 0.2398], ["C", 0.0, 0.8333, 0.2398], ["C", 0.0, 0.3333, 0.2398], ["H", 0.1667, 0.6667, 0.2638], ["H", 0.3333, 0.0, 0.2638], ["H", 0.1667, 0.1667, 0.2638], ["H", 0.3333, 0.5, 0.2638], ["H", 0.5, 0.8333, 0.2638], ["H", 0.5, 0.3333, 0.2638], ["H", 0.6667, 0.6667, 0.2638], ["H", 0.8333, 0.0, 0.2638], ["H", 0.6667, 0.1667, 0.2638], ["H", 0.8333, 0.5, 0.2638], ["H", 0.0, 0.8333, 0.2638], ["H", 0.0, 0.3333, 0.2638], ["Y", 0.2932, 0.2443, 0.8062], ["O", 0.8515, 0.6815, 0.652], ["O", 0.192, 0.683, 0.8121], ["O", 0.1601, 0.8271, 0.6521], ["O", 0.6796, 0.3613, 0.8273], ["Y", 0.1599, 0.6558, 0.6883], ["Zr", 0.4691, 0.6094, 0.8776], ["O", 0.9988, 0.495, 0.9615], ["O", 0.3495, 0.5319, 0.7036], ["O", 0.3312, 0.9757, 0.9112], ["O", 0.1348, 0.6186, 0.9056], ["O", 0.4864, 0.0234, 0.7687], ["Zr", 0.3329, 0.0596, 0.8647], ["O", 0.3245, 0.5693, 0.8449], ["O", 0.465, 0.246, 0.8978], ["O", 0.2702, 0.6993, 0.7323], ["Zr", 0.0495, 0.0918, 0.7377], ["O", 0.4977, 0.7256, 0.7628], ["O", 0.9906, 0.2859, 0.9109], ["O", 0.3489, 0.059, 0.8179], ["O", 0.2383, 0.2952, 0.7369], ["O", 0.491, 0.2854, 0.7046], ["O", 0.6698, 0.3335, 0.6521], ["O", 0.3156, 0.6659, 0.9612], ["O", 0.8948, 0.0667, 0.8605], ["Zr", 0.0358, 0.8878, 0.6806], ["O", 0.9547, 0.9006, 0.8217], ["O", 0.2785, 0.446, 0.902], ["O", 0.0668, 0.239, 0.8131], ["O", 0.644, 0.771, 0.8535], ["O", 0.0382, 0.4524, 0.8482], ["Y", 0.914, 0.5828, 0.921], ["Zr", 0.0136, 0.4684, 0.8031], ["Zr", 0.7961, 0.0417, 0.6856], ["O", 0.351, 0.4571, 0.7873], ["Y", 0.1196, 0.8484, 0.805], ["O", 0.6066, 0.8616, 0.7089], ["Zr", 0.9225, 0.0873, 0.931], ["O", 0.6933, 0.1492, 0.7035], ["O", 0.4046, 0.7985, 0.8778], ["Y", 0.8994, 0.8383, 0.8695], ["O", 0.5042, 0.9989, 0.6492], ["Y", 0.7764, 0.5191, 0.6903], ["O", 0.5431, 0.109, 0.8561], ["O", 0.327, 0.1594, 0.9622], ["Y", 0.5192, 0.6411, 0.8096], ["O", 0.7452, 0.3569, 0.9044], ["O", 0.8413, 0.1566, 0.9635], ["Y", 0.7179, 0.7739, 0.7431], ["Y", 0.8774, 0.3276, 0.7326], ["Y", 0.6502, 0.9762, 0.867], ["O", 0.1796, 0.34, 0.9628], ["Zr", 0.2031, 0.667, 0.8577], ["O", 0.6488, 0.3183, 0.9625], ["Zr", 0.5232, 0.1453, 0.6792], ["O", 0.2442, 0.1836, 0.8541], ["O", 0.9573, 0.1871, 0.7132], ["O", 0.1727, 0.0514, 0.7714], ["O", 0.8275, 0.6065, 0.8742], ["Y", 0.303, 0.3071, 0.6849], ["O", 0.3926, 0.9847, 0.71], ["Zr", 0.5246, 0.6708, 0.6791], ["O", 0.1729, 0.3317, 0.6512], ["Zr", 0.6717, 0.7034, 0.9372], ["O", 0.349, 0.1652, 0.6516], ["Zr", 0.4604, 0.8768, 0.738], ["O", 0.0065, 0.8141, 0.911], ["O", 0.8193, 0.6591, 0.9615], ["O", 0.1616, 0.8486, 0.8552], ["O", 0.4894, 0.9961, 0.9626], ["O", 0.6876, 0.6349, 0.7822], ["Zr", 0.2916, 0.5103, 0.7488], ["O", 0.3407, 0.6721, 0.6524], ["O", 0.807, 0.3084, 0.7845], ["O", 0.1624, 0.8296, 0.9642], ["O", 0.6884, 0.0312, 0.8169], ["O", 0.9593, 0.464, 0.6926], ["O", 0.127, 0.1276, 0.9136], ["O", 0.0006, 0.7236, 0.705], ["Zr", 0.58, 0.1497, 0.8091], ["O", 0.5081, 0.2847, 0.7811], ["Zr", 0.891, 0.0462, 0.812], ["O", 0.9864, 0.002, 0.6502], ["Zr", 0.1573, 0.9698, 0.9348], ["O", 0.6169, 0.0247, 0.9133], ["O", 0.0004, 0.9979, 0.9638], ["Zr", 0.1389, 0.4663, 0.9328], ["O", 0.5833, 0.5331, 0.9058], ["O", 0.8318, 0.1606, 0.6496], ["O", 0.0861, 0.4426, 0.7617], ["O", 0.513, 0.479, 0.8469], ["Y", 0.1009, 0.2817, 0.8662], ["Zr", 0.7226, 0.4658, 0.7814], ["O", 0.5064, 0.5154, 0.9635], ["Zr", 0.587, 0.1892, 0.9263], ["O", 0.9344, 0.6029, 0.7958], ["Y", 0.3707, 0.3417, 0.9302], ["O", 0.6717, 0.8435, 0.6512], ["O", 0.8705, 0.9911, 0.7668], ["O", 0.4966, 0.5024, 0.6515], ["O", 0.5077, 0.7217, 0.9181], ["O", 0.8912, 0.9215, 0.7085], ["O", 0.6527, 0.6299, 0.7047], ["Y", 0.38, 0.1411, 0.743], ["O", 0.8018, 0.89, 0.911], ["Zr", 0.6466, 0.4189, 0.8688], ["Zr", 0.4135, 0.841, 0.9275], ["O", 0.7635, 0.4547, 0.7385], ["O", 0.6709, 0.8434, 0.966], ["O", 0.1766, 0.0644, 0.706]]}, "definitions": "The barrier for holes is the channel's valence edge less the insulator's, and that for electrons is the insulator's conduction edge less the channel's. By our own rule, the glass's valence edge passes over one filled level for every 20 anions, which in oxides usually puts it 0.2 to 0.7 eV under the highest, and with nitrogen can put it further. Its conduction edge passes over up to as many empty levels that are spread over fewer than ten atoms.", "run_times": ["r²SCAN and HSE06 on the channel's crystal (8 atoms): 8 s on 16 vCPUs (Intel Xeon).", "melt, quench and vibrations of the glass with PET-MAD, 6 runs (98 atoms): 1,517 to 1,562 s each on 4 vCPUs (AMD EPYC).", "r²SCAN relaxation of the glass in the DFT code, 6 runs (98 atoms): 111 to 409 s each on 16 vCPUs (AMD EPYC).", "levels of the glass in the DFT code, once with HSE06 and twice with dielectric-dependent PBE0, 6 runs (98 atoms): 197 to 481 s each on 16 vCPUs (AMD EPYC, Intel Xeon).", "melt and quench of the insulator on the channel with PET-MAD, 10 runs (278 atoms): 1,093 to 1,462 s each on 16 vCPUs (AMD EPYC).", "r²SCAN relaxation of the stack in the DFT code, 10 runs (374 atoms): 188 to 637 s each on 16 vCPUs (AMD EPYC, Intel Xeon)."]}